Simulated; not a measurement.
{"formula": "FeTe3O7Br", "space_group": "P2_1/c", "property": "electric field gradients and quadrupole couplings", "method": {"name": "r²SCAN+U (U = 2.5 eV on Fe)", "program": "dft", "known_error": "In our tests on 74 crystals, none a known magnet or with a U, 83 quadrupole couplings lay typically 10% from the measured ones, but small ones can be far off, and in four salts with nearly degenerate d orbitals Fe's Mössbauer splittings were mostly 1.6 to 3 times too large."}, "notes": ["The gradients are for atoms at rest. Vzz is the tensor's principal value of largest size. A coupling is the size of eQVzz/h, for the isotope's tabulated quadrupole moment Q (Stone, IAEA, INDC(NDS)-0833, 2021). A site's number counts its element's sites in the structure's order.", "Spin–orbit coupling is left out, which can move the gradients at and beside Te. In our tests it moved some heavy elements' by next to nothing, and Bi's in Bi₂Se₃ by over half.", "The gradients are those of the magnetic state, whose order, uneven filling of the orbitals or slight distortion can give a site a gradient or an asymmetry that the structure's symmetry forbids. Where it makes a site's atoms differ, the largest is given. An NQR line leaves out the hyperfine field of that order, which would split it.", "The remaining notes are on the crystal's structure and ground state.", "In our tests on oxides, the gap in r²SCAN with a U missed measured ones by 0.5 eV on average, and was about as often too wide as too narrow.", "r²SCAN+U can choose the wrong magnetic order, or give one to a crystal that really has none."], "values": {"sites": {"Fe": {"Vzz_1e21_V_per_m2": -3.06, "asymmetry": 0.8}, "Te1": {"Vzz_1e21_V_per_m2": -48.1, "asymmetry": 0.3}, "Te2": {"Vzz_1e21_V_per_m2": -46.7, "asymmetry": 0.33}, "Te3": {"Vzz_1e21_V_per_m2": -46.1, "asymmetry": 0.15}, "Br": {"Vzz_1e21_V_per_m2": 5.03, "asymmetry": 0.56, "Vzz_axis": "at 42° to its shortest bond (to Te)", "isotope": "79Br", "quadrupole_coupling_size_MHz": 37.5, "highest_NQR_line_MHz": 19.7}, "O1": {"Vzz_1e21_V_per_m2": 10.2, "asymmetry": 0.77, "isotope": "17O", "quadrupole_coupling_size_MHz": 6.3, "highest_NQR_line_MHz": 1.73}, "O2": {"Vzz_1e21_V_per_m2": 11.3, "asymmetry": 0.65, "isotope": "17O", "quadrupole_coupling_size_MHz": 7.0, "highest_NQR_line_MHz": 1.96}, "O3": {"Vzz_1e21_V_per_m2": 11.0, "asymmetry": 0.7, "isotope": "17O", "quadrupole_coupling_size_MHz": 6.79, "highest_NQR_line_MHz": 1.89}, "O4": {"Vzz_1e21_V_per_m2": 11.8, "asymmetry": 0.26, "isotope": "17O", "quadrupole_coupling_size_MHz": 7.28, "highest_NQR_line_MHz": 2.15}, "O5": {"Vzz_1e21_V_per_m2": 11.0, "asymmetry": 0.37, "isotope": "17O", "quadrupole_coupling_size_MHz": 6.79, "highest_NQR_line_MHz": 1.99}, "O6": {"Vzz_1e21_V_per_m2": 14.0, "asymmetry": 0.23, "isotope": "17O", "quadrupole_coupling_size_MHz": 8.65, "highest_NQR_line_MHz": 2.57}, "O7": {"Vzz_1e21_V_per_m2": 12.4, "asymmetry": 0.6, "isotope": "17O", "quadrupole_coupling_size_MHz": 7.7, "highest_NQR_line_MHz": 2.18}}}, "structure": {"cell": {"a": 11.202, "b": 7.407, "c": 10.975, "beta": 109.83}, "sites": [["Fe", "4e", 0.1136, 0.1291, 0.0883], ["Te", "4e", 0.0965, 0.0096, 0.7668], ["Te", "4e", 0.2325, 0.0261, 0.4326], ["Te", "4e", 0.3659, 0.6016, 0.5722], ["Br", "4e", 0.4936, 0.2149, 0.622], ["O", "4e", 0.0384, 0.0103, 0.911], ["O", "4e", 0.0875, 0.6069, 0.834], ["O", "4e", 0.1278, 0.2394, 0.2607], ["O", "4e", 0.1465, 0.1427, 0.5298], ["O", "4e", 0.2624, 0.503, 0.6585], ["O", "4e", 0.2752, 0.5039, 0.4064], ["O", "4e", 0.2758, 0.6721, 0.0577]], "relaxed_in": "r²SCAN+U (U = 2.5 eV on Fe)", "starting_structure": "a calculated one from the Materials Project"}, "ground_state": {"method": "r²SCAN+U", "program": "dft", "energy_above_hull_meV_per_atom": 0, "magnetic_order": "antiferromagnetic"}, "notes_on_the_results": {"notes": ["By Löwdin's projections, Br's p orbital along the axis of Vzz holds 1.82 electrons, and the two across it 1.87 each on average. These counts move charge from anions to cations, so they compare only between sites with like neighbours, and to about 0.03 electron. In our tests an imbalance of under 0.2 electron followed the gradient poorly."]}, "run_times": {"this_property": ["r²SCAN+U single point with electric field gradients (48 atoms, 48 k-points, spin-polarised): 4.7 min on 16 vCPUs (Intel Xeon).", "r²SCAN+U single point (48 atoms, 48 k-points, spin-polarised): 4.3 min on 16 vCPUs (Intel Xeon).", "Together these used 2.4 vCPU-hours."]}}